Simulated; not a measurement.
{"title": "A matched pair for the selective deposition of Mo: MoO₂Cl₂, with phenol as the inhibitor, on TiN(100) and on Al₂O₃", "precursor": "MoO₂Cl₂ [dichlorodioxomolybdenum]", "inhibitor": "phenol", "series": ["Selective deposition: MoO₂Cl₂ [dichlorodioxomolybdenum], after each inhibitor, on two surfaces. The first is bare TiN(100), and the second is amorphous Al₂O₃ with 7.2 OH per nm²"], "method": "Plane-wave PAW DFT, on periodic slabs. Learned potentials quenched any glass and proposed the poses and paths, and r²SCAN+rVV10 refined the lowest, so it gives the structures, bond lengths and charges. The other functionals' energies are single points on those structures, with hybrids only where the slab has a gap. A lower pose or path may exist, and only a few sorts of first reaction were searched. On a layer those were up to three sorts at what is left of the surface, and one attack on the inhibitor.", "known_errors": "Such calculations failed our test of whether they predict a measured selectivity. A kinetic rule, which we fixed beforehand, turned their energies into a call of growth on one surface, on the other, or with no selectivity. It was right for 22 of 50 published cases (44%), where always saying “no selectivity” is right for 25. Of the 25 selective cases it got 6 and had 3 backwards, and it called 9 of the other 25 selective. Where all the functionals agreed it was right for 19 of 38. On 24 further cases it got 11, as does that same guess. This tests the slabs, the energies and that rule together, and says nothing of any one energy's accuracy. The simpler comparisons of rates that are given here weren't tested themselves, and neither they nor the methods' agreement should be read as a forecast of whether or where a film grows. Each surface is one small, ideal patch, which is taken to stay as it is. A rate is that of the most reactive site that was found, however scarce, so a face with few such sites can seem as reactive as one with many. Steps, grain boundaries, dirt, later reactions, the precursor's decomposition in the gas and the growth of nuclei are left out, so a ratio of first steps' rates isn't a film's selectivity. This method's transition states missed our check against measurements: r²SCAN+rVV10 put 18 of 19, mostly of small molecules on silicon and metals, lower against the gas than experiments do, and was off by 0.38 eV on average (76% of their mean size, or 3.7 decades in a rate at 250 °C), and rev-vdW-DF2 by 0.30 eV (59%). A second check judged r²SCAN+rVV10's mean errors by pass marks that we fixed beforehand. Its measurements are mostly of small molecules, and its desorptions mostly of weakly bound ones, near 200 K. The 55 free-energy barriers to desorption from metals were 22% off, mostly too high, which passes, but is no better than guessing one value for all (rev-vdW-DF2 was 30% off, mostly too low, and misses). Without Au and Ag r²SCAN+rVV10's error is 32%, which would miss. The 31 on bare oxides and graphite were 18% off, which passes (rev-vdW-DF2 was 29% off, and misses). The 20 prefactors of desorption were 1.5 decades off, mostly too high, which only just passes, but is no better than guessing one value for all. The 16 free-energy barriers to a first reaction on metals were 26% off, mostly too low, which misses (rev-vdW-DF2 was 26% off, mostly too low, and misses). The 14 free-energy barriers to a layer's decomposition on metals were 51% off, mostly too high, which misses, and is no better than guessing one value for all (rev-vdW-DF2 was 50% off, and misses). The worst was four times too high, in a perfect layer that left its fragments no free site, and 3 more layers gave no value. The 10 chances that a precursor reacts at a collision were 4.2 decades off, too high in 8, which misses, and is no better than guessing one value for all (rev-vdW-DF2 was 4.0 decades off, too high in 8, and misses). About half of those references are our estimates from the dose that saturates a face, whereas the calculation is for its best site. The 12 chances that H₂ or CH₄ reacts at a collision with a metal were 1.6 decades off, too high in 12, which passes (rev-vdW-DF2 was 1.0 decades off, too high in 10, and passes). The 43 full layers' densities were 27% off, which misses. On metals the outcome was right for 42 of 43 molecules that react on heating, and 18 of 27 that leave whole, which misses. Another 5 of its slowest cases hadn't ended. No rate was checked for a precursor of Mo, Ru or Hf, on a native oxide, or for any precursor on a layer. The Al₂O₃ slab isn't in its lowest form. The values here count from the slab as it was prepared, unless they say otherwise.", "definitions": "Energies are electronic ones, in eV, with no zero-point term. A binding energy, a top and a reaction energy count from the surface and the molecule apart, and are negative where they lie lower. A reaction's top is its highest saddle, or what stands in for one, and its products may lie higher still. Its barrier is that top above the whole molecule's bound state, as it's given. No barrier was searched between that state and the gas or a path's start, so the desorption barrier is taken as the binding's size. A reaction's values are those of the site where its path was followed, and its product may lie lower at another. A table of the fastest reaction's rates takes each method's own fastest at each temperature. But on a layer each reaction's way in from the gas was followed too, and gives the top where it's the harder step. A layer's loss counts from the intact layer, with any co-reactant apart. It's that of one of the better-held molecules, so a weaker one may go sooner, and the last ones later. A method that has no value for it is given r²SCAN+rVV10's in the fates. Those and the uptakes are a freshly dosed layer's, before any co-reactant. A star marks what is bound to the surface, and ·H a molecule or ligand that has taken up a hydrogen.", "rates": {"about": "Rates are by transition-state theory, from each named method's energies on r²SCAN+rVV10's structures, with a value for each temperature. The spread is the range of the methods' logarithms. rev-vdW-DF2 and optB88-vdW are close kin, so their agreement shows little. Gases are ideal, with their translation, rigid rotation, symmetry number and spin. Calculated vibrations are r²SCAN+rVV10's harmonic ones, of the whole molecule and of the surface's light atoms that it engages. A small imaginary one counts as real, and any under 50 cm⁻¹ is raised to that. Vibrations from the clean face are r²SCAN+rVV10's harmonic ones for the same sort of state without the inhibitor, so they leave out any entropy that crowding takes. Estimated vibrations come from a rule of ours, which turns a gas's rigid motions into soft vibrations and is fitted to calculated ones, so their prefactors are only typical ones. On 919 calculated states, most of them outside that fit, it misses the free energy's thermal part by 12% on average (about 13-fold in a rate at 280 °C), and by far more with bulky ligands, so it's shifted to match a like calculated state where there is one. Every site is taken to cover 0.2 nm², to match the calculated one, to ignore its neighbours and to trap each molecule that strikes it while it's empty. Desorption follows from that by detailed balance. “At once” marks a constant over kT/h, about 10¹³ s⁻¹, where this theory fails and no spread is given. A reaction's rate is how fast an unreacted site is converted for good, if that were its only reaction. A product can fall back until its by-product leaves, or until a further step uses it up, which is assumed to take a second. Only the time that a site spends unreacted is counted, so a rate can exceed that step's. A layer's group that leaves as a molecule counts as lost only once it's in the gas. An H atom that splits off an arriving molecule on a metal is assumed not to return. The rate includes the wait for a molecule, so it can't exceed the collisions, and methods that all reach that limit may still differ on the barrier. Tunnelling, other conformers and a weakly bound molecule's free gliding are left out, so the spread isn't the whole error. These are single steps on an ideal face, and not rates of growth.", "celsius": [250, 400, 550], "pressures_Pa": {"precursor": 10, "inhibitor": 100}}, "surfaces": {"TiN(100)": {"is": "bare TiN(100)", "work_function_eV": {"r²SCAN+rVV10": 2.79}}, "Al₂O₃": {"is": "amorphous Al₂O₃ with 7.2 OH per nm²", "note": "This is one patch of 1.1 nm² of one glass, whose sites differ from each other and from other patches'.", "slab's_band_edges_from_the_vacuum_eV": {"r²SCAN+rVV10": {"highest_filled": -6.72, "lowest_empty": -2.14}, "HSE06-D3(BJ)": {"highest_filled": -7.6, "lowest_empty": -1.92}}}}, "precursor_on_the_clean_surfaces": {"TiN(100)": {"cell": "1.16 nm², 104 atoms before the gas, 3×3 k-points and 540 eV", "whole_molecule": {"held_by": "2 bonds between its O and the face's Ti, 1 bond between its Mo and the face's N and 2 bonds between its Cl and the face's Ti", "shortest_distances_Å": {"its O to the face's Ti": 1.91, "its Mo to the face's N": 2.03, "its Cl to the face's Ti": 2.45}, "its_most_stretched_bond": "Mo–Cl, by 13%", "bader_charge_of_the_bound_molecule_e": -1.6, "binding_energy_eV": {"r²SCAN+rVV10": -4.87, "rev-vdW-DF2": -4.16, "optB88-vdW": -4.36, "spread": "0.71 eV (15%)"}, "vibrations": "calculated", "desorption": {"log10_prefactor_per_second_at_400_C": 18.5, "log10_rate_constant_per_second": {"r²SCAN+rVV10": [-27.1, -16.9, -10.5], "rev-vdW-DF2": [-20.3, -11.6, -6.1], "optB88-vdW": [-22.2, -13.1, -7.4], "spread": [6.8]}}}, "fastest_reaction_by_r²SCAN+rVV10_at_400_C": {"equation": "MoO₂Cl₂ → MoO₂Cl* + Cl*", "doubts": ["Some of these results are doubtful; see the notes after them."], "sort": "scission of its Mo–Cl bond", "lengths_at_its_top_Å": {"Mo–Cl, parting": 4.0}, "bader_charge_of_the_gas's_atoms_at_its_end_e": -1.69, "reaction_energy_eV": {"r²SCAN+rVV10": -4.26, "rev-vdW-DF2": -3.53, "optB88-vdW": -3.77, "spread": "0.73 eV (17%)"}, "vibrations": "calculated", "log10_prefactor_per_second_at_400_C": 12.6, "notes_on_the_results": {"doubts": ["By r²SCAN+rVV10 at 400 °C its product mostly falls back, so its rate rests on the assumed further step, and would be higher if that is quicker."]}}}, "Al₂O₃": "It isn't given here."}, "inhibitor_on_the_clean_surfaces": {"TiN(100)": {"cell": "1.16 nm², 104 atoms before the gas, 3×3 k-points and 540 eV", "whole_molecule": {"held_by": "1 bond between its O and the face's Ti and 1 hydrogen bond between its H and the face's N", "shortest_distances_Å": {"its O to the face's Ti": 2.41, "its H to the face's N": 2.14}, "bader_charge_of_the_bound_molecule_e": -0.08, "binding_energy_eV": {"r²SCAN+rVV10": -1.13, "rev-vdW-DF2": -0.92, "optB88-vdW": -1.07, "spread": "0.21 eV (19%)"}, "vibrations": "calculated", "desorption": {"log10_prefactor_per_second_at_400_C": 17.0, "log10_rate_constant_per_second": {"r²SCAN+rVV10": [7.3, 9.5, 10.8], "rev-vdW-DF2": [9.2, 12.1], "optB88-vdW": [7.8, 9.9, 11.2]}}}, "fastest_reaction_by_r²SCAN+rVV10_at_400_C": {"equation": "phenol → OPh* + H*, by O–H scission, with the H going to the face's N", "doubts": ["Some of these results are doubtful; see the notes after them."], "sort": "scission of its O–H bond at the face's N", "lengths_at_its_top_Å": {"O–H, parting": 1.19, "H–N, forming": 1.35}, "bader_charge_of_the_gas's_atoms_at_its_end_e": -0.36, "reaction_energy_eV": {"r²SCAN+rVV10": -1.43, "rev-vdW-DF2": -1.12, "optB88-vdW": -1.29, "spread": "0.31 eV (22%)"}, "vibrations": "calculated", "log10_prefactor_per_second_at_400_C": 12.6, "notes_on_the_results": {"doubts": ["By r²SCAN+rVV10 at 400 °C its H could return within a second, so its rate holds only if that H is carried off."]}}, "other_reactions": [{"equation": "phenol → C₆H₅O* + H*, by C–H scission, with the H going to the face's N", "r²SCAN+rVV10": {"reaction_energy_eV": -0.02}, "notes_on_the_results": {"doubts": ["At 400 °C its product mostly falls back."]}}, {"equation": "phenol → C₆H₅O* + H*, by C–H scission, on the face's metal atoms", "doubts": ["Some of these results are doubtful; see the notes after them."], "r²SCAN+rVV10": {"reaction_energy_eV": -0.45}, "notes_on_the_results": {"doubts": ["Its reaction energy is that of a lower form of the product, to which no way was calculated."]}}]}, "Al₂O₃": {"cell": "1.11 nm², 111 atoms before the gas, 1×1 k-points and 540 eV", "doubts": ["Some of these results are doubtful; see the notes after them."], "whole_molecule": {"held_by": "1 hydrogen bond between its H and the face's O and 1 hydrogen bond between its O and the face's H", "shortest_distances_Å": {"its H to the face's O": 1.43, "its O to the face's H": 1.5}, "its_most_stretched_bond": "O–H, by 10%", "bader_charge_of_the_bound_molecule_e": 0.0, "binding_energy_eV": {"r²SCAN+rVV10": -1.33, "rev-vdW-DF2": -1.18, "optB88-vdW": -1.37, "HSE06-D3(BJ)": -1.43, "ωB97M-V": -1.3, "spread": "0.25 eV (19%)"}, "vibrations": "calculated", "desorption": {"log10_prefactor_per_second_at_400_C": 17.9, "log10_rate_constant_per_second": {"r²SCAN+rVV10": [6.1, 8.8, 10.4], "rev-vdW-DF2": [7.6, 9.9, 11.3], "optB88-vdW": [5.7, 8.5, 10.2], "HSE06-D3(BJ)": [5.2, 8.0, 9.8], "ωB97M-V": [6.4, 9.0, 10.6], "spread": [2.4, 1.9, 1.5]}}}, "fastest_reaction_by_r²SCAN+rVV10_at_400_C": {"equation": "OH* + phenol → OPh* + H₂O", "sort": "condensation of its O–H with the face's O–H group", "lengths_at_its_top_Å": {"O–H, parting": 1.24, "H–O, forming": 1.18, "Al–O, forming": 2.13}, "reaction_energy_with_the_by_product_in_the_gas_eV": {"r²SCAN+rVV10": -0.56, "rev-vdW-DF2": -0.47, "optB88-vdW": -0.64, "HSE06-D3(BJ)": -0.72, "ωB97M-V": -0.66, "spread": "0.25 eV (45%)"}, "desorption_barrier_of_the_by_product_eV": {"r²SCAN+rVV10": 0.24, "rev-vdW-DF2": 0.16, "optB88-vdW": 0.16, "HSE06-D3(BJ)": 0.04, "ωB97M-V": 0.16, "spread": "0.20 eV (83%)"}, "vibrations": "calculated", "log10_prefactor_per_second_at_400_C": 12.7}, "other_reactions": [{"equation": "phenol → OPh* + H*, by O–H scission", "r²SCAN+rVV10": {"reaction_energy_eV": -1.19}, "notes_on_the_results": {"doubts": ["At 400 °C its product mostly falls back.", "A path with a saddle 0.11 eV lower was passed over, for its poorer product or its other stages."]}}], "notes_on_the_results": {"doubts": ["One of the face's protons moved to, or well towards, another atom under the bound molecule. The binding includes that, and no barrier to it was searched for."]}}}, "inhibitor_layers": {"TiN(100)": {"form": "a layer of C₆H₅O from phenol, held by O–Ti bonds (phenol → C₆H₅O* + ½ H₂)", "doubts": ["Some of these results are doubtful; see the notes after them."], "molecules_in_the_cell": 10, "molecules_per_nm2": 5.6, "height_Å": 6.7, "bonds_to_the_face": {"O–Ti": {"for_each_molecule": 1.0, "mean_Å": 1.82}}, "share_of_the_face_hidden_from_above": 1.0, "widest_opening_from_above_Å": 0.0, "widest_opening_with_one_missing_Å": 1.2, "energy_of_adding_the_first_eV": {"r²SCAN+rVV10": -1.96, "rev-vdW-DF2": -1.63, "optB88-vdW": -1.84, "spread": "0.33 eV (17%)"}, "notes_on_the_results": {"doubts": ["The program warned of the cell with 6 molecules (density in vacuum).", "The program warned of the cell with 7 molecules (density in vacuum).", "The program warned of the cell with 8 molecules (density in vacuum).", "The program warned of the cell with 9 molecules (density in vacuum).", "The program warned of the cell with 10 molecules (density in vacuum).", "The program warned of the cell with 11 molecules (density in vacuum).", "The program warned of the layer with a hole (density in vacuum)."]}}, "Al₂O₃": {"form": "a layer of C₆H₅O from phenol, held by O–Al bonds, in place of some of the face's OH (phenol + OH* → C₆H₅O* + H₂O)", "molecules_in_the_cell": 4, "molecules_per_nm2": 3.6, "height_Å": 3.8, "bonds_to_the_face": {"O–Al": {"for_each_molecule": 1.2, "mean_Å": 1.83}}, "hydrogen_bonds": {"the face's O–H to its O": {"for_each_molecule": 0.8, "mean_Å": 1.99}}, "share_of_the_face_hidden_from_above": 0.92, "widest_opening_from_above_Å": 1.3, "widest_opening_with_one_missing_Å": 3.8, "face's_protons_left_in_the_cell": {"O–H": 4}, "energy_of_adding_the_first_eV": {"r²SCAN+rVV10": -0.56, "rev-vdW-DF2": -0.46, "optB88-vdW": -0.63, "HSE06-D3(BJ)": -0.72, "ωB97M-V": -0.66, "spread": "0.26 eV (46%)"}, "loss_by_heat": {"equation": "C₆H₅O* + H* → phenol", "doubts": ["Some of these results are doubtful; see the notes after them."], "reaction_energy_with_the_by_product_in_the_gas_eV": {"r²SCAN+rVV10": 1.21, "rev-vdW-DF2": 1.0, "optB88-vdW": 1.2, "HSE06-D3(BJ)": 1.29, "ωB97M-V": 1.29, "spread": "0.29 eV (24%)"}, "vibrations": "calculated", "log10_rate_per_molecule_per_second": {"r²SCAN+rVV10": [7.2, 9.0, 9.8], "rev-vdW-DF2": [8.5, 10.0], "optB88-vdW": [7.3, 9.3, 10.1], "HSE06-D3(BJ)": [6.4, 8.6], "ωB97M-V": [6.5, 8.6, 9.5]}, "notes_on_the_results": {"doubts": ["The layer is crowded, in that its weakest molecule gains 0.3 eV less than a lone one in r²SCAN+rVV10. Any one molecule's loss can relieve that, so a fast loss may only thin the layer."]}}}}, "precursor_on_a_full_layer": {"TiN(100)": {"cell": "1.78 nm², with 280 atoms in the slab and its layer, 2×2 k-points and a cutoff of 540 eV", "whole_molecule": {"held_by": "no bond or hydrogen bond, going by distances", "shortest_distances_Å": {"its Mo to an inhibitor's H": 3.24}, "height_of_its_Mo_above_the_undisturbed_layer's_highest_heavy_atom_Å": 3.5, "bader_charge_of_the_bound_molecule_e": -0.31, "binding_energy_eV": {"r²SCAN+rVV10": -0.48, "rev-vdW-DF2": -0.42, "optB88-vdW": -0.56, "spread": "0.14 eV (29%)"}, "vibrations": "estimated", "desorption": {"log10_rate_constant_per_second": {"r²SCAN+rVV10": ["at once", "at once", "at once"], "rev-vdW-DF2": ["at once", "at once", "at once"], "optB88-vdW": [12.4, "at once", "at once"]}}}}, "Al₂O₃": {"note": "These take the layer as given, though r²SCAN+rVV10 doesn't show it to stay at 250 or 400 or 550 °C.", "cell": "1.11 nm², with 151 atoms in the slab and its layer, 1×1 k-points and a cutoff of 540 eV", "doubts": ["Some of these results are doubtful; see the notes after them."], "whole_molecule": {"held_by": "no bond or hydrogen bond, going by distances", "shortest_distances_Å": {"its Mo to an inhibitor's C": 3.6}, "height_of_its_Mo_above_the_undisturbed_layer's_highest_heavy_atom_Å": -0.1, "bader_charge_of_the_bound_molecule_e": -0.03, "binding_energy_eV": {"r²SCAN+rVV10": -0.59, "rev-vdW-DF2": -0.44, "optB88-vdW": -0.69, "HSE06-D3(BJ)": -0.7, "spread": "0.26 eV (44%)"}, "vibrations": "estimated", "desorption": {"log10_prefactor_per_second_at_400_C": 16.4, "log10_rate_constant_per_second": {"r²SCAN+rVV10": [12.1, 13.1, "at once"], "rev-vdW-DF2": ["at once", "at once", "at once"], "optB88-vdW": [11.2, 12.4, 13.1], "HSE06-D3(BJ)": [11.1, 12.3, 13.0]}}}, "other_reactions": [{"equation": "O–H* + MoO₂Cl₂ → O–MoO₂Cl* + HCl", "doubts": ["Some of these results are doubtful; see the notes after them."], "notes_on_the_results": {"doubts": ["Its saddle wasn't followed down to the reactants and the products.", "Other bonds changed too, or an inhibitor was pushed up, and the energies include that."]}}], "notes_on_the_results": {"doubts": ["D3's coefficients for Mo switch near these structures, by a step of about 0.14 eV for each such atom, so HSE06-D3(BJ)'s values are less sure."]}}}, "precursor_on_a_layer_with_one_molecule_missing": {"Al₂O₃": {"note": "These take the layer as given, though r²SCAN+rVV10 doesn't show it to stay at 250 or 400 or 550 °C.", "cell": "1.11 nm², with 141 atoms in the slab and its layer, 1×1 k-points and a cutoff of 540 eV", "whole_molecule": {"held_by": "bonding of its O to the face's Al and hydrogen bonding of its O to the face's H", "shortest_distances_Å": {"its O to the face's H": 1.91, "its O to the face's Al": 1.99}, "height_of_its_Mo_above_the_undisturbed_layer's_highest_heavy_atom_Å": -2.2, "binding_energy_eV": {"r²SCAN+rVV10": -1.07, "rev-vdW-DF2": -1.03, "optB88-vdW": -1.25, "HSE06-D3(BJ)": -1.15, "spread": "0.22 eV (21%)"}, "vibrations": "estimated", "desorption": {"log10_prefactor_per_second_at_400_C": 18.0, "log10_rate_constant_per_second": {"r²SCAN+rVV10": [7.7, 10.0, 11.5], "rev-vdW-DF2": [8.1, 10.4, 11.7], "optB88-vdW": [6.1, 8.7, 10.4], "HSE06-D3(BJ)": [7.0, 9.5]}}}, "fastest_reaction_by_r²SCAN+rVV10_at_400_C": {"equation": "O–H* + MoO₂Cl₂ → O–MoO₂Cl* + HCl", "doubts": ["Some of these results are doubtful; see the notes after them."], "sort": "exchange of its Cl with the face's O–H", "lengths_at_its_top_Å": {"O–H, parting": 1.43, "H–Cl, forming": 1.42, "Mo–O, forming": 1.9}, "reaction_energy_with_the_by_product_in_the_gas_eV": {"r²SCAN+rVV10": -0.02, "rev-vdW-DF2": -0.03, "optB88-vdW": -0.17, "HSE06-D3(BJ)": -0.13, "spread": "0.15 eV"}, "desorption_barrier_of_the_by_product_eV": {"r²SCAN+rVV10": 0.44, "rev-vdW-DF2": 0.35, "optB88-vdW": 0.43, "HSE06-D3(BJ)": 0.35, "spread": "0.09 eV (20%)"}, "vibrations": "calculated and estimated", "log10_prefactor_per_second_at_400_C": 13.2, "notes_on_the_results": {"doubts": ["Other bonds changed too, or an inhibitor was pushed up, and the energies include that."]}}}}, "comparison": {"about": "These are calculated steps on ideal slabs, and no forecast of whether or where a film grows, even where the methods agree. A rule that we built on such steps called 22 of 50 published cases of selective deposition rightly (44%), where always saying “no selectivity” gets 25. What follows comes from the same states as the rates above. The precursor's uptake is how often an empty site gains it for at least a second. Where the bound molecule stays that long, every collision is assumed to count, less any that a calculated saddle before that state turns back. Otherwise it's the collisions times the chance of its likeliest reaction that leaves its central atom there. It has a range where a product can fall back or carry that atom off, or where the whole molecule, if it ignored its neighbours, would fill most sites but leaves within a second, as the further step that uses that state up takes a second or no time. Where r²SCAN+rVV10 has a by-product leave within that second, its calculated exit is the further step, and gives no range. By our own criterion the inhibitor stays where a lone molecule takes the layer's form within 100 s at 100 Pa, and then can't return to the gas within a second. A form that loses an H to a metal, or an acidic one to a bare metallic nitride's N or a metal's adsorbed O (whose hop to the metal is assumed), stays instead unless it's over 0.2 eV uphill in free energy, with that H adsorbed or gone as H₂ at 0.1 Pa, and always where we lack the H's energy. The layer is then taken to be complete, unless heat removes one of its molecules, or takes one over the top of a scission on a metal (other than a β hydrogen's), within a second, which may only thin it, and the precursor then has no rate. Nor has it where a form that wouldn't last crosses such a top, or loses one of two fragments other than H, sooner than it returns to the gas. Otherwise, where no form stays the surface is taken to be clean, though a few molecules may still break there, and where only another form does, whose layer wasn't calculated, the precursor has no rate. A layer is full by our own cut-off on what a further molecule gains, and a missing molecule's site is as it was before the inhibitor came. Further bonds, cross-links and reactions of a molecule's leftover ligands are left out, and only a few sorts of loss were searched. A form that has given off a by-product is assumed not to return, though on a hydroxylated oxide it might, by taking a neighbouring OH's proton.", "the_inhibitor's_fate": {"TiN(100)": {"note": "These leave out its decomposition, which has no calculated rate.", "r²SCAN+rVV10": ["stays unless it decomposes", "stays unless it decomposes", "stays unless it decomposes"], "rev-vdW-DF2": ["stays but may not fill its layer", "stays but may not fill its layer", "stays but may not fill its layer"], "optB88-vdW": ["stays unless it decomposes", "stays unless it decomposes", "stays but may not fill its layer"]}, "Al₂O₃": {"r²SCAN+rVV10": ["thins or decomposes", "thins or decomposes", "thins or decomposes"], "rev-vdW-DF2": ["thins or decomposes", "thins or decomposes", "thins or decomposes"], "optB88-vdW": ["thins or decomposes", "thins or decomposes", "thins or decomposes"], "HSE06-D3(BJ)": ["thins or decomposes", "thins or decomposes", "thins or decomposes"], "ωB97M-V": ["thins or decomposes", "thins or decomposes", "thins or decomposes"]}}, "at_400_C": {"the inhibitor": "By r²SCAN+rVV10, on TiN(100) the inhibitor stays unless it decomposes, and on Al₂O₃ it thins or decomposes. On TiN(100) the layer's form lasts only if the H that it loses is carried off. On TiN(100) no rate is given for the layer's loss by heat or H₂. On Al₂O₃ heat removes a better-held molecule of the layer in about 10^-9 s (C₆H₅O* + H* → phenol, +1.2 eV). What that leaves can differ from the calculated gap."}}}